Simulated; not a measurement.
{"formula": "La3Mo2O10", "space_group": "P1", "property": "surface energy and band edges", "of": {"face": "(0 0 1)", "terminations": ["O, with Mo at 0.33 Å and 2 O at 0.77 Å beneath it as cut", "O, with La at 0.30 Å beneath it as cut"]}, "method": {"name": "r²SCAN+U (U = 2.7 eV on Mo) on a slab", "program": "dft"}, "notes": ["Those differ slightly, which adds to the error of any difference between the runs, and can by itself fail a check.", "The cut breaks 12.1 La–O (2.41 to 2.78 Å) and 3.0 Mo–O (1.78 Å) bonds per nm², for the two new faces together.", "The slab's two sides differ, so its energy and stress are their means, and any pair of numbers is in the order of the terminations.", "With a U, the d or f electrons at a face may have several states, and no other was sought.", "The slab is bare and stoichiometric. A learned potential (PET-OMat) chose its cut.", "The remaining notes are on the crystal's structure and ground state.", "The gap in r²SCAN+U may be too narrow, but a U on Mo or W can also open a gap in a crystal that is really a metal.", "r²SCAN+U can choose the wrong magnetic order, or give one to a crystal that really has none.", "A U can give moments to a compound with one d electron that really has none, as it does the metal SrVO₃, and VO₂, whose ions really pair."], "caution": "Some of these results are doubtful; see the notes after them.", "structure": {"cell": {"a": 5.535, "b": 6.473, "c": 7.043, "alpha": 83.47, "beta": 67.57, "gamma": 67.51}, "sites": [["La", "1a", 0, 0, 0], ["La", "1a", 0.241, 0.4242, 0.2129], ["La", "1a", 0.6198, 0.2162, 0.5927], ["Mo", "1a", 0.439, 0.853, 0.3789], ["Mo", "1a", 0.8017, 0.568, 0.8275], ["O", "1a", 0.106, 0.378, 0.8888], ["O", "1a", 0.1173, 0.0573, 0.3198], ["O", "1a", 0.3616, 0.951, 0.6387], ["O", "1a", 0.3872, 0.5741, 0.4346], ["O", "1a", 0.4366, 0.7033, 0.011], ["O", "1a", 0.5784, 0.1289, 0.2955], ["O", "1a", 0.6661, 0.2959, 0.901], ["O", "1a", 0.8083, 0.7141, 0.1943], ["O", "1a", 0.8521, 0.4982, 0.5742], ["O", "1a", 0.8555, 0.8284, 0.7761]], "relaxed_in": "r²SCAN+U (U = 2.7 eV on Mo)", "starting_structure": "a calculated one from the Alexandria database", "slab": {"atoms": 45, "thickness_A": 19.5, "surface_cell": {"a": 5.54, "b": 6.47, "gamma": 67.5}}}, "values": {"mean_surface_energy_J_per_m2": null, "ionisation_energy_eV": null, "electron_affinity_eV": null}, "ground_state": {"method": "r²SCAN+U", "program": "dft", "energy_above_hull_meV_per_atom": 47, "magnetic_order": "ferromagnetic", "kind_of_order_is_decided_in_this_method": false}, "notes_on_the_results": {"notes": ["As cut, the slab has an electric field inside, from a polar cut or from charge that passes between its sides, and it wasn't relaxed. Another termination of this face needn't have one. Such a field tilts a slab's levels, and makes its energy depend on its thickness. So its figures are unreliable, and none is given as a value.", "The remaining notes are on the crystal's structure and ground state.", "Learned potentials relaxed some other structures of this formula and put them higher, and DFT didn't calculate them, so one may still be lower.", "The magnetic order is undecided, since the lowest states are too close to rank with confidence.", "The gap depends on the order: in r²SCAN+U and on the same k-points, another state, with opposed spins and no net moment, has a gap that is 0.07 eV wider."], "on_the_method": {"known_error": "None applies, since it gives no value."}}, "run_times": {"this_property": ["The learned potential PET-OMat, first guess at the structure, which DFT may not use (15 atoms): 10 s on 4 vCPUs (AMD EPYC).", "The learned potential PET-OMat, screening and relaxations of candidate slabs, 5 runs (at most 96 atoms): from 2.6 min (1 face) to 11 min (17 faces) on 16 vCPUs (AMD EPYC), summing to 22 min.", "r²SCAN+U single point, 21 runs (spin-polarised): from 15 s (15 atoms, 64 k-points) to 9.9 min (150 atoms, 12 k-points, cell with vacuum) on 16 vCPUs (AMD EPYC), summing to 57 min.", "r²SCAN+U single point, 3 runs (spin-polarised, cell with vacuum): from 27 min (75 atoms, 72 k-points) to 2.7 h (150 atoms, 40 k-points) on 32 vCPUs, summing to 3.7 h.", "r²SCAN+U single point, 4 runs (spin-polarised, cell with vacuum): from 13 min (45 atoms, 80 k-points) to 69 min (90 atoms, 54 k-points) on 32 vCPUs, summing to 2.1 h.", "r²SCAN+U single point, 3 runs (spin-polarised, cell with vacuum): from 5.0 min (45 atoms, 12 k-points) to 42 min (75 atoms, 12 k-points) on 16 vCPUs (AMD EPYC), summing to 56 min.", "r²SCAN+U relaxation in a fixed cell (60 atoms, 6 k-points, spin-polarised, cell with vacuum, 9 steps): 20 min on 16 vCPUs (AMD EPYC).", "r²SCAN+U relaxation in a fixed cell, 4 runs (spin-polarised): from 40 s (15 atoms, 64 k-points, 9 steps) to 11 min (90 atoms, 6 k-points, cell with vacuum, 12 steps) on 16 vCPUs (AMD EPYC), summing to 19 min.", "r²SCAN+U relaxation in a fixed cell (150 atoms, 6 k-points, spin-polarised, cell with vacuum, 9 steps): 11 min on 32 vCPUs (AMD EPYC).", "r²SCAN+U single point with band energies, 2 runs (bands at 17 k-points, spin-polarised, cell with vacuum): 7.1 min (90 atoms, 15 k-points) and 18 min (150 atoms, 12 k-points) on 16 vCPUs (AMD EPYC).", "r²SCAN+U single point with band energies (15 atoms, 36 k-points, bands at 1 k-point, spin-polarised): 32 s on 4 vCPUs (AMD EPYC).", "HSE06 single point with band energies (15 atoms, 36 k-points, bands at 4 k-points, spin-polarised): 77 s on 16 vCPUs (AMD EPYC).", "PBEsol+U single point, 2 runs (15 atoms, 12 k-points, spin-polarised): 12 to 13 s each on 4 vCPUs (AMD EPYC).", "PBEsol+U search for the lowest filling of the orbitals (15 atoms, 12 k-points, spin-polarised, light settings): 62 s on 4 vCPUs (AMD EPYC).", "HSE06 single point with band energies (15 atoms, 36 k-points, bands at 4 k-points, spin-polarised): 5.5 min on 16 vCPUs (AMD EPYC).", "HSE06 single point, unfinished (60 atoms, 6 k-points, spin-polarised, cell with vacuum): 13 h on 16 vCPUs (AMD EPYC).", "Together these used 448 vCPU-hours.", "These runs were for 6 cuts of its faces together."]}}